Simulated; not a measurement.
{"formula": "La4Ce3YN8", "space_group": "R-3m", "property": "magnetic ground state among collinear orders", "method": {"name": "r²SCAN", "program": "dft", "known_error": "On compounds of Ce, Yb and the actinides in our tests, it told rightly whether a magnet has a net moment or is an antiferromagnet in 29 of 41, and gave moments to 30 of 43 that have no magnetic order. Its competing phases and elements may have used any of our builds. Put on one zero, their energies agreed within 0.13 meV per atom in nine of ten, but about one magnetic run in fifty ended in another state."}, "notes": ["The moments are spins alone, and a site's is that within a sphere whose radius is about 0.4 of its atom's shortest bond.", "The polarisation is averaged over about 0.1 eV.", "r²SCAN leaves the 4f electron of trivalent Ce at the Fermi level, which can make an insulator a metal. A partly filled 4f shell has several states in r²SCAN, and a calculation can end in one that is up to 0.1 eV per atom above the lowest.", "r²SCAN can give a metal moments that are too large, or that the real one lacks, and can choose the wrong order.", "The moment on Ce is the spin alone, without the orbital moment, which opposes the spin and is usually larger."], "caution": "Some of these results are doubtful; see the notes after them.", "values": {"magnetic_order": "ferromagnetic", "kind_of_order_is_decided_in_this_method": false, "net_moment_μB_per_formula_unit": 1.6, "magnetisation_T": 0.068, "site_moments_μB": {"Ce": 0.44}, "spin_polarisation_at_fermi_level_percent": 62, "list_of_orders": [{"order": "parallel spins", "energy_meV_per_magnetic_atom": 0}, {"order": "spins opposed in none of the Ce–Ce pairs at 3.63 Å, none at 6.29 Å and all at 6.34 Å", "energy_meV_per_magnetic_atom": 0.1}, {"order": "spins opposed in 1/3 of the Ce–Ce pairs at 3.63 Å, 2/3 at 6.29 Å and 1/3 at 6.34 Å", "energy_meV_per_magnetic_atom": 7.5}, {"order": "spins opposed in 1/3 of the Ce–Ce pairs at 3.63 Å, 2/3 at 6.29 Å and 1/6 at 6.34 Å", "energy_meV_per_magnetic_atom": 9.5}]}, "structure": {"cell": {"a": 7.268, "c": 17.936}, "sites": [["La", "3a", 0, 0, 0], ["La", "9e", 0.5, 0, 0], ["Ce", "9d", 0.5, 0, 0.5], ["Y", "3b", 0, 0, 0.5], ["N", "6c", 0, 0, 0.2437], ["N", "18h", 0.1668, 0.8332, 0.0896]], "relaxed_in": "r²SCAN", "starting_structure": "a calculated one from the Alexandria database"}, "ground_state": {"method": "r²SCAN", "program": "dft", "energy_above_hull_meV_per_atom": 13}, "notes_on_the_results": {"notes": ["By their coarse meshes of k-points, the list's energies can be several meV off.", "The magnetic order is undecided, since the lowest states are too close to rank with confidence. One of them has opposed spins and no net moment, and the values are for another.", "No state is clearly lower than this one, of those found from nine collinear starts. The list's distances and energies, per Ce, are from rougher runs with fewer k-points, on the structure relaxed from parallel spins. With the full k-points, and relaxed only where that promised a gain, the best other state lies 0.1 meV per Ce lower. That is so slight that parallel spins are shown by convention. The list leaves out further states, from +14.4 up."]}}